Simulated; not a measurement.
{"material": "amorphous Hf₀.₉La₀.₁O₁.₉₅ on Si", "family": "amorphous insulators on silicon, germanium and other cubic channels", "design": {"channel": "Si", "host": "Hf", "guest": "La", "share": 0.1, "nitrogen": 0}, "what": "band alignment of amorphous Hf₀.₉La₀.₁O₁.₉₅ and Si(001), as the mean of 10 stacks", "method": "A stack is periodic, with two abrupt interfaces on Si(001), and has no native oxide, interlayer, hydrogen or fixed charge. The insulator has just enough extra anions to take the electrons of the faces' cut bonds. The insulator was melted and quenched between the faces by the learned potential PET-MAD, with every mass set to 25 u, under restraints that keep the channel whole, its back bonds free of anions, the anions apart and the film unpolarised. Then r²SCAN relaxed it for up to about eight steps at one k-point, with the channel's inner planes held, and lined up the two sides by the potentials at their atoms. The insulator's edges are medians over 6 cells of the glass alone, which PET-MAD quenched and r²SCAN relaxed. They are from PBE0 with 1/ε∞ of exact exchange, in one snapshot of PET-MAD's zero-point and 300 K vibrations. The channel's edges are HSE06's at r²SCAN's lattice, with the valence edge raised as spin–orbit coupling raises r²SCAN's. The code is our DFT code, but for the channel's lattice and spin–orbit shift and the glass's ε∞, which are VASP's. The optical permittivity is from r²SCAN in VASP.", "check_against_measurements": {"summary": "This method failed its check, against internal photoemission from one group on 12 channels and photoemission from seven groups on silicon. Between channels, a change in the insulator's conduction edge over the channel's valence edge was 0.68 eV off (root mean square), where 0.5 was allowed and predicting no change gives 0.70. A change of insulator was 0.69 eV off for electrons, against 0.64, and 0.87 for holes, against 0.92. Without silica, both were about twice as far off as predicting no change. Against internal photoemission, the conduction edges of insulators other than silica lay 0.5 eV too low on silicon, on average, and 0.5 eV too high on germanium. Barriers for holes were 0.7 eV too high on average, and Al₂O₃'s and HfO₂'s on silicon 0.9 to 2.3 eV too high. Nine of the alloy channels weren't compared, SiGe among them. The channel's gap, which the barrier for electrons subtracts, is unchecked, as are the density, the permittivity and the bonds.", "properties": {}}, "caveats": ["The potential feels no long-range field, and it sets where the ions near the interface end up, and so the interface's dipole. Melting eight pairs again in r²SCAN moved their mean barriers by up to 0.7 eV, and the standard errors leave that out.", "A stack has a gap if r²SCAN gives it over 0.3 eV at its one k-point. The others are averaged in, and the mean is unsound if they are the majority.", "By our own rule, a cell is partly crystallised if its cations' strongest Bragg peak is over half a perfect crystal's. Glassy ones have 0.15 to 0.4 of it, and some lie between.", "The hybrid's gaps of these glasses can miss those of real films by about 2 eV either way. Silica's is 9.9 eV against a measured 8.9 (Afanas'ev and Stesmans, 2000)."], "against_photoemission": "This very pair wasn't compared. In the check's HfO₂ on Si, the insulator's conduction edge over the channel's valence edge is 0.65 eV below the median of 3 series of measurements (whose values span 0.1 eV), and the barrier for holes is 1.12 eV above the median of 6 series of measurements (whose values span 0.6 eV). In the check's Hf₀.₉Si₀.₁O₂ on Si, the insulator's conduction edge over the channel's valence edge is 0.25 eV below one group's measured value, and the barrier for holes is 0.63 eV above one group's measured value. This design may miss by another amount.", "percent_of_stacks_with_a_gap": 100.0, "channel_gap_ev": 1.117, "values": {"electron_barrier_ev": 1.667, "hole_barrier_ev": 3.292, "insulator_gap_ev": 6.077, "density_g_cm3": 8.592, "optical_permittivity": 4.111}, "standard_errors_of_sampling": {"electron_barrier_ev": 0.103, "hole_barrier_ev": 0.093, "insulator_gap_ev": 0.053, "density_g_cm3": 0.15, "optical_permittivity": 0.062}, "standard_deviation_between_stacks_ev": 0.27, "with_the_glass_edges_from": {"r2scan": {"electron_barrier_ev": 1.137, "hole_barrier_ev": 2.377}, "hse06": {"electron_barrier_ev": 1.542, "hole_barrier_ev": 3.073}, "dielectric_dependent_pbe0_at_rest": {"electron_barrier_ev": 1.874, "hole_barrier_ev": 3.435}}, "partly_crystallised_but_counted_with_the_rest": {"stacks": "0 of 10", "cells_of_the_glass": "0 of 6"}, "definitions": "The barrier for holes is the channel's valence edge less the insulator's, and that for electrons is the insulator's conduction edge less the channel's. By our own rule, the glass's valence edge passes over one filled level for every 20 anions, which in oxides usually puts it 0.2 to 0.7 eV under the highest, and with nitrogen can put it further. Its conduction edge passes over up to as many empty levels that are spread over fewer than ten atoms.", "run_times": ["r²SCAN and HSE06 on the channel's crystal in our DFT code (8 atoms): 26 s on 16 vCPUs (Intel Xeon).", "melt, quench and vibrations of the glass with PET-MAD, 6 runs (106 atoms): 1,339 to 1,938 s each on 4 vCPUs (AMD EPYC).", "r²SCAN relaxation of the glass in our DFT code, 6 runs (106 atoms): 173 to 441 s each on 16 vCPUs (AMD EPYC, Intel Xeon).", "levels of the glass in our DFT code, once with HSE06 and twice with dielectric-dependent PBE0, 6 runs (106 atoms): 516 to 2,639 s each on 16 vCPUs (AMD EPYC, Intel Xeon).", "melt and quench of the insulator on the channel with PET-MAD, 10 runs (213 atoms): 608 to 1,658 s each on 16 vCPUs (AMD EPYC, Intel Xeon).", "r²SCAN relaxation of the stack in our DFT code, 10 runs (213 atoms): 136 to 218 s each on 16 vCPUs (AMD EPYC)."]}